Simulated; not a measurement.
{"formula": "Mn2CoPt8", "space_group": "C2/m", "property": "electric field gradients and quadrupole couplings", "method": {"name": "r²SCAN", "program": "dft", "known_error": "These runs use the DFT code's usual PAW data, as the ground state did."}, "notes": ["The gradients are for atoms at rest. Vzz is the tensor's principal value of largest size. A coupling is the size of eQVzz/h, for the isotope's tabulated quadrupole moment Q (Stone, IAEA, INDC(NDS)-0833, 2021). A site's number counts its element's sites in the structure's order.", "Spin–orbit coupling is left out, which can move the gradients at and beside Pt. In our tests it moved some heavy elements' by next to nothing, and Bi's in Bi₂Se₃ by over half.", "The remaining notes are on the crystal's structure and ground state.", "r²SCAN puts the magnetic metals Cr, Fe and Co too low in energy beside many of their compounds, so one that has been made can seem unstable, most of all where that element is among its competing phases.", "r²SCAN can give a metal moments that are too large, or that the real one lacks, and can choose the wrong order."], "caution": "Some of these results are doubtful; see the notes after them.", "values": {"sites": {"Mn": {"Vzz_1e21_V_per_m2": -1.87, "asymmetry": 0.15, "isotope": "55Mn", "quadrupole_coupling_size_MHz": 14.9, "highest_NQR_line_MHz": 4.44}, "Co": {"Vzz_1e21_V_per_m2": 4.27, "asymmetry": 0.26, "isotope": "59Co", "quadrupole_coupling_size_MHz": 43.4, "highest_NQR_line_MHz": 9.23}, "Pt1": {"Vzz_1e21_V_per_m2": 4.73, "asymmetry": 0.22}, "Pt2": {"Vzz_1e21_V_per_m2": 2.94, "asymmetry": 0.24}, "Pt3": {"Vzz_1e21_V_per_m2": -5.12, "asymmetry": 0.78, "Vzz_axis": "at 46° to its shortest bond (to Pt)"}, "Pt4": {"Vzz_1e21_V_per_m2": -3.51, "asymmetry": 0.05}}}, "structure": {"cell": {"a": 13.999, "b": 3.924, "c": 6.165, "beta": 105.59}, "sites": [["Mn", "4i", 0.2744, 0, 0.3578], ["Co", "2a", 0, 0, 0], ["Pt", "4i", 0.0944, 0, 0.4495], ["Pt", "4i", 0.1793, 0, 0.9154], ["Pt", "4i", 0.3612, 0, 0.8111], ["Pt", "4i", 0.4537, 0, 0.2728]], "relaxed_in": "r²SCAN", "starting_structure": "a calculated one from the Alexandria database"}, "ground_state": {"method": "r²SCAN", "program": "dft", "energy_above_hull_meV_per_atom": 78, "magnetic_order": "ferrimagnetic", "kind_of_order_is_decided_in_this_method": false}, "notes_on_the_results": {"notes": ["By Löwdin's projections in the DFT code, Pt1's d orbitals hold 9.05 electrons, and dxy + dx²−y² − (dxz + dyz)/2 − dz² is −0.06, with z along the axis of Vzz; Pt3's d orbitals hold 9.05 electrons, and dxy + dx²−y² − (dxz + dyz)/2 − dz² is +0.07, with z along the axis of Vzz; Pt4's d orbitals hold 9.03 electrons, and dxy + dx²−y² − (dxz + dyz)/2 − dz² is 0.00, with z along the axis of Vzz. These counts move charge from anions to cations, so they compare only between sites with like neighbours, and to about 0.03 electron. A positive imbalance makes Vzz more positive, but uneven p orbitals, which aren't counted, often outweigh it.", "The gradient at Pt1, Pt2, Pt3 and Pt4 is what is left of large parts that cancel.", "At Mn and Co, a coarser mesh of k-points may change the gradient by up to a quarter, or by 0.04 × 10²¹ V/m² where it is small.", "We haven't compared a gradient at Pt1, Pt2, Pt3 and Pt4 with measurement, so the known error doesn't cover it.", "The gradients are those of the magnetic state, whose order, uneven filling of the orbitals or slight distortion can give a site a gradient or an asymmetry that the structure's symmetry forbids. Where it makes a site's atoms differ, the largest is given. Vzz runs from +2.90 to +4.73 at Pt1, from +2.64 to +2.94 at Pt2, from −5.12 to −4.91 at Pt3, from −3.51 to −3.31 at Pt4 and from −1.87 to −1.77 at Mn. An NQR line leaves out the hyperfine field of that order, which would split it.", "The remaining notes are on the crystal's structure and ground state.", "The magnetic order is undecided, since most of the net moment is that of Co spins, alone or in chains or layers, on which the other spins' couplings largely cancel, and no order was obtained that differs only in that these alternate.", "In its magnetic order, a distortion shifts atoms by up to 0.01 Å, which is averaged out in the structure that is given."]}, "run_times": {"this_property": ["r²SCAN single point with electric field gradients (11 atoms, 1,280 k-points, spin-polarised): 6.3 min on 16 vCPUs (Intel Xeon).", "r²SCAN single point with electric field gradients on a coarser k-mesh as a check (11 atoms, 600 k-points, spin-polarised): 1.9 min on 16 vCPUs (Intel Xeon).", "r²SCAN single point (11 atoms, 588 k-points, spin-polarised): 2.2 min on 16 vCPUs (AMD EPYC).", "Together these used 2.8 vCPU-hours."]}}